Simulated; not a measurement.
{"formula": "Ni9Al2Sb", "space_group": "P4/mmm", "property": "electric field gradients and quadrupole couplings", "method": {"name": "r²SCAN", "program": "our DFT code", "known_error": "In our tests on 74 crystals, none a known magnet or with a U, 83 quadrupole couplings lay typically 10% from the measured ones, but small ones can be far off, and in four salts with nearly degenerate d orbitals Fe's Mössbauer splittings were mostly 1.6 to 3 times too large."}, "notes": ["The gradients are for atoms at rest. Vzz is the tensor's principal value of largest size. A coupling is the size of eQVzz/h, for the isotope's tabulated quadrupole moment Q (Stone, IAEA, INDC(NDS)-0833, 2021). A site's number counts its element's sites in the structure's order.", "Spin–orbit coupling is left out, which can move the gradients at and beside Sb. In our tests it moved some heavy elements' by next to nothing, and Bi's in Bi₂Se₃ by over half.", "The gradient at Ni1, Ni2, Ni3 and Ni4 is less sure than the known error says. In our repeats of gradients over 0.3 × 10²¹ V/m² that passed our other checks, our DFT code's and VASP's sizes differed by over a quarter at 17 of 48 sites of Ni and 12 of 44 of Ir, against 4% of all others.", "The gradients are those of the magnetic state, whose order, uneven filling of the orbitals or slight distortion can give a site a gradient or an asymmetry that the structure's symmetry forbids. Where it makes a site's atoms differ, the largest is given. An NQR line leaves out the hyperfine field of that order, which would split it."], "caution": "Some of these results are doubtful; see the notes after them.", "values": {"sites": {"Ni1": {"Vzz_1e21_V_per_m2": -5.22, "asymmetry": 0.0, "isotope": "61Ni", "quadrupole_coupling_size_MHz": 20.4, "highest_NQR_line_MHz": 10.2}, "Ni2": {"Vzz_1e21_V_per_m2": -1.48, "asymmetry": 0.33, "isotope": "61Ni", "quadrupole_coupling_size_MHz": 5.8, "highest_NQR_line_MHz": 2.95}, "Ni3": {"Vzz_1e21_V_per_m2": -1.77, "asymmetry": 0.0, "isotope": "61Ni", "quadrupole_coupling_size_MHz": 6.95, "highest_NQR_line_MHz": 3.47}, "Ni4": {"Vzz_1e21_V_per_m2": -3.75, "asymmetry": 0.29, "isotope": "61Ni", "quadrupole_coupling_size_MHz": 14.7, "highest_NQR_line_MHz": 7.44}, "Al": {"Vzz_1e21_V_per_m2": -0.06, "asymmetry": 0.0, "isotope": "27Al", "quadrupole_coupling_size_MHz": 0.22, "highest_NQR_line_MHz": 0.066}, "Sb": {"Vzz_1e21_V_per_m2": 6.02, "asymmetry": 0.0, "Vzz_axis": "along c", "isotope": "121Sb", "quadrupole_coupling_size_MHz": 79.0, "highest_NQR_line_MHz": 23.7}}}, "structure": {"cell": {"a": 3.589, "c": 10.705}, "sites": [["Ni", "1a", 0, 0, 0], ["Ni", "2e", 0, 0.5, 0.5], ["Ni", "2g", 0, 0, 0.3376], ["Ni", "4i", 0, 0.5, 0.1772], ["Al", "2h", 0.5, 0.5, 0.3404], ["Sb", "1c", 0.5, 0.5, 0]], "relaxed_in": "r²SCAN", "starting_structure": "a calculated one from the Alexandria database"}, "ground_state": {"method": "r²SCAN", "program": "our DFT code", "energy_above_hull_meV_per_atom": 7, "magnetic_order": "antiferromagnetic", "kind_of_order_is_decided_in_this_method": false}, "notes_on_the_results": {"notes": ["By Löwdin's projections, Sb's p orbital along the axis of Vzz holds 1.16 electrons, and the two across it 1.20 each on average. These counts move charge from anions to cations, so they compare only between sites with like neighbours, and to about 0.03 electron. In our tests an imbalance of under 0.2 electron followed the gradient poorly.", "At Ni1, Ni2, Ni3, Ni4 and Al, a coarser mesh of k-points may change the gradient by up to a quarter, or by 0.04 × 10²¹ V/m² where it is small.", "The remaining notes are on the crystal's structure and ground state.", "The magnetic order is undecided, since the lowest states are too close to rank with confidence. DFT often gives a metal weak moments that the real one lacks, so this one's may not be real."]}, "run_times": {"this_property": ["Our DFT code, r²SCAN single point with electric field gradients, 2 runs (24 atoms, spin-polarised): 73 s (392 k-points) and 83 s (676 k-points) on 16 vCPUs (AMD EPYC).", "Our DFT code, r²SCAN single point (24 atoms, 392 k-points, spin-polarised): 96 s on 16 vCPUs (AMD EPYC).", "Together these used 67 vCPU-minutes."]}}